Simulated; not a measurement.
{"formula": "Y2Au12Si7", "space_group": "P-3", "property": "relaxed structure and formation energy", "method": {"name": "r²SCAN", "program": "our DFT code", "known_error": "On alloys and other crystals with few anions or none in our tests, it missed measured formation enthalpies by 0.05 eV per atom and volumes by 1.5% on average. Its competing phases and elements may have used any of our builds. Put on one zero, their energies agreed within 0.13 meV per atom in nine of ten, but about one magnetic run in fifty ended in another state."}, "notes": ["A learned potential took the relaxation's first steps, and DFT finished it. No distortion of lower symmetry was looked for, except any that an order of spins or orbitals brings, so the crystal may be unstable against one.", "The values with spin–orbit coupling rest on a further run, with no atom moved. All the others leave it out. In our tests on six compounds, our DFT code and VASP differed by 0.01 eV per atom on average in the coupling's effect on the formation energy.", "The hull is built from a list of measured and predicted phases of these elements, in the same method. Most of those were relaxed by a learned potential and then loosely by DFT, which in a few left the potential's cell as it was.", "In our tests the cohesive energies of 22 transition metals missed by 0.4 eV per atom on average, and a compound carries its elements' errors in proportion.", "The states at the Fermi level are averaged over about 0.1 eV.", "A label such as Au1 counts that element's sites, in the structure's order.", "The formation energy is relative to hcp Y (ferromagnetic in r²SCAN, unlike the real metal; the moments lower that metal by about 40 meV per Y atom), fcc Au and diamond Si.", "Our list of phases has no other structure of this formula, so none was compared."], "structure": {"cell": {"a": 10.093, "c": 4.297}, "sites": [["Y", "2d", "1/3", "2/3", 0.257], ["Au", "6g", 0.078, 0.4631, 0.7443], ["Au", "6g", 0.1259, 0.2666, 0.2849], ["Si", "1a", 0, 0, 0], ["Si", "6g", 0.1127, 0.7166, 0.78]], "relaxed_in": "r²SCAN", "before_relaxation": {"source": "a calculated one from the Alexandria database", "space_group": "P-3", "cell": {"a": 10.146, "c": 4.351}, "sites": [["Y", "2d", "1/3", "2/3", 0.2574], ["Au", "6g", 0.0759, 0.4619, 0.7442], ["Au", "6g", 0.1256, 0.2667, 0.2842], ["Si", "1a", 0, 0, 0], ["Si", "6g", 0.1138, 0.7173, 0.7816]]}}, "values": {"formation_energy_eV_per_atom": -0.221, "energy_above_hull_meV_per_atom": 100, "cohesive_energy_eV_per_atom": 4.13, "band_gap_eV": 0.0, "states_at_fermi_level_per_eV_per_atom": 0.29, "unenhanced_sommerfeld_coefficient_mJ_per_K2_per_mol_of_atoms": 0.69, "density_g_per_cm3": 11.99, "volume_Å3_per_atom": 18.05, "magnetic_order": "none", "formation_energy_with_spin_orbit_eV_per_atom": -0.243, "band_gap_with_spin_orbit_eV": 0.0, "states_at_fermi_level_with_spin_orbit_per_eV_per_atom": 0.29, "dimensions_of_bonding": 3, "is_polar": false, "nearest_neighbours_Å": {"Au–Si": 2.41, "Y–Au": 3.15}, "neighbours": {"Y": "12 Au at 3.15 to 3.68 Å and 6 Si (3 at 3.25 and 3 at 3.37 Å)", "Au1": "4 Si at 2.41 to 2.93 Å, 5 Au at 2.93 to 3.24 Å and 3 Y (1 at 3.15, 1 at 3.23 and 1 at 3.68 Å)", "Au2": "4 Si at 2.51 to 2.63 Å, 5 Au at 2.98 to 3.24 Å and 1 Y at 3.50 Å [2 more Au at 3.38 Å]", "Si1": "6 Au at 2.63 Å [octahedron, angles 80 to 100°]", "Si2": "7 Au at 2.41 to 2.93 Å and 2 Y at 3.25 and 3.37 Å"}, "shortest_distances_of_other_pairs_Å": {"Si–Si": 3.69}, "lowest_mixture_of_other_formulas": [{"formula": "YAu4Si2", "space_group": "Cmmm", "share_of_atoms": 0.667, "formation_energy_eV_per_atom": -0.475, "structure_is_by_analogy": true}, {"formula": "Au4Si", "space_group": "I-42m", "share_of_atoms": 0.238, "formation_energy_eV_per_atom": -0.019, "structure_is_from": "OQMD"}, {"formula": "Si", "share_of_atoms": 0.095}], "energy_above_that_mixture_meV_per_atom": 100}, "notes_on_the_results": {"notes": ["No lower state came from starting with parallel spins."]}, "run_times": {"relaxation_and_ground_state": ["The learned potential PET-MAD, first guess at the structure, which DFT may not use (21 atoms): 11 s on 4 vCPUs (AMD EPYC).", "Our DFT code, r²SCAN single point, 2 runs (21 atoms): 18 s (84 k-points, light settings) and 40 s (24 k-points, spin-polarised) on 4 vCPUs (Intel Xeon).", "Our DFT code, r²SCAN single point, 3 runs (21 atoms): from 16 s (84 k-points, spin-polarised, light settings) to 61 s (300 k-points) on 16 vCPUs (Intel Xeon), summing to 2.0 min.", "Our DFT code, r²SCAN relaxation (21 atoms, 144 k-points, 6 steps): 28 s on 16 vCPUs (Intel Xeon).", "Our DFT code, r²SCAN single point with band energies (21 atoms, 144 k-points, bands at 116 k-points): 36 s on 16 vCPUs (Intel Xeon).", "Our DFT code, r²SCAN single point with density of states (21 atoms, 81 k-points, 648-point k-mesh for the density of states): 28 s on 16 vCPUs (Intel Xeon).", "Our DFT code, r²SCAN+SOC single point with density of states (21 atoms, 81 k-points, 648-point k-mesh for the density of states): 40 s on 16 vCPUs (AMD EPYC).", "Together these used 71 vCPU-minutes."]}}